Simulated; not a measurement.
{"formula": "MgZn7Se8", "space_group": "F-43m", "property": "a dopant's or impurity's charge states, levels and formation energy", "of": {"defect": "Gd on Mg's site"}, "series": ["Guests on Mg's site in MgZn7Se8 (F-43m)", "Gd on Mg's site in different crystals"], "results": {"r²SCAN": {"method": {"name": "r²SCAN supercell at one k-point, searched from several starting structures in PBEsol, corrected for its size, and set against HSE06's band edges, with the energies of the states that are stable or nearly so from a larger supercell of 128 atoms, with the 4f electrons of Gd held in the core, as many as Gd³⁺ has", "program": "VASP 6.6.1 for the supercells and the alignment of the band edges, and our DFT code for the host's permittivities, gap in HSE06 and competing phases, with our own scripts for the search, the relaxations and the size correction", "known_error": "As it's run here, 16 levels of single donors were 0.12 eV from measured ones on average, or 39% of their mean depth. It gave no value for 4 more, which may be the harder ones. The tests of the method as it's run here weren't blind: the calculation, and our rules for which values count, were refined after results on those cases had been seen, though nothing was fitted to them. With earlier builds and no larger supercell, a blind test missed our pass mark on 20 donors, whose depths were 0.15 eV from measured ones on average (75% of the mean depth). Any level at which the 4f shell of Gd gains or loses an electron is missing, and so is any charge that needs one. Formation energies were checked only for 8 interstitial 3d metals in Si, and were 0.43 eV (16%) from measured ones on average, and mostly too low.", "formation_energies": "They are VASP's, all raised by 0.05 eV, which is our DFT code's difference from it on single points at a charge of +1, each with its own elements. That is because VASP's PAW files here are lighter."}, "values": {"host_band_gap_in_HSE06_eV": 2.5, "stable_charges": [1, 0], "transition_levels": [{"charges": "+1/0", "rests_on": "a hydrogen-like model with r²SCAN's band mass", "above_valence_band_eV": 2.47, "below_conduction_band_eV": 0.02, "kind": "shallow donor"}], "formation_energy_with_fermi_level_at_valence_band_top_eV": {"+1": -1.91, "0": 0.57, "-1": 3.72}, "formation_energy_with_fermi_level_in_mid_gap_eV": -0.66, "growth_for_these_energies": {"chemical_potentials_from_elements_at_0_K_eV": {"Gd": 0.0, "Mg": 0.0}}}, "bader_charges": {"method": "Bader's partition of r²SCAN's density in our DFT code, on VASP's structures and spins, in units of e. They are usually much smaller than formal charges.", "by_the_cell's_charge": {"+1": {"guest": 1.83, "atom_that_it_replaces": 1.64, "nearest_neighbours": [{"element": "Se", "count": 4, "mean_charge": -0.97, "in_the_perfect_crystal": -1.04}]}}}, "second_code": {"method": "Our DFT code repeated the stable states in r²SCAN as single points on VASP's structures and spins, with its own PAW files and its own energies of the elements. It then searched each for a lower electronic state, with the spin free and the atoms held. The structures, the band edges, any change in a larger supercell and any hydrogen-like estimate are taken from the first calculation, so those aren't checked.", "formation_energy_from_the_elements_in_mid_gap": {"VASP_eV": -0.71, "dft_eV": -0.66, "difference_as_percent": 7.1}, "search_by_charge": {"+1": "It found no state more than 0.05 eV lower."}}}, "HSE06": {"method": {"name": "HSE06 supercell at one k-point, with the atoms relaxed from where r²SCAN left them after a search in PBEsol, and corrected for its size, with r²SCAN's changes of energy in a larger supercell of 128 atoms, with the 4f electrons of Gd held in the core, as many as Gd³⁺ has", "program": "Our DFT code, after the semilocal runs in VASP 6.6.1, with our own scripts for the search, the relaxations and the size correction", "known_error": "As it's run here, 19 levels of single donors were 0.10 eV from measured ones on average, or 32% of their mean depth. It gave no value for 1 more, which may be the harder ones. The tests of the method as it's run here weren't blind: the calculation, and our rules for which values count, were refined after results on those cases had been seen, though nothing was fitted to them. With an earlier build of VASP, no larger supercell and the atoms held, a blind test missed our pass mark on 20 donors, whose depths were 0.13 eV from measured ones on average (59% of the mean depth). Any level at which the 4f shell of Gd gains or loses an electron is missing, and so is any charge that needs one."}, "values": {"host_band_gap_eV": 2.5, "stable_charges": [1, 0], "transition_levels": [{"charges": "+1/0", "rests_on": "a hydrogen-like model with r²SCAN's band mass", "above_valence_band_eV": 2.47, "below_conduction_band_eV": 0.02, "kind": "shallow donor"}]}}, "DD-RSH-CAM": {"method": {"name": "DD-RSH-CAM supercell at one k-point, with the atoms relaxed from where r²SCAN left them after a search in PBEsol, and corrected for its size, with r²SCAN's changes of energy in a larger supercell of 128 atoms, with the 4f electrons of Gd held in the core, as many as Gd³⁺ has", "program": "Our DFT code, after the semilocal runs in VASP 6.6.1, with our own scripts for the search, the relaxations and the size correction", "known_error": "As it's run here, 20 levels of single donors were 0.15 eV from measured ones on average, or 50% of their mean depth, and mostly too deep. The tests of the method as it's run here weren't blind: the calculation, and our rules for which values count, were refined after results on those cases had been seen, though nothing was fitted to them. With an earlier build of VASP, no larger supercell and the atoms held, a blind test missed our pass mark on 17 donors, whose depths were 0.19 eV from measured ones on average (79% of the mean depth). Any level at which the 4f shell of Gd gains or loses an electron is missing, and so is any charge that needs one."}, "values": {"host_band_gap_eV": 3.2, "stable_charges": [1, 0], "transition_levels": [{"charges": "+1/0", "rests_on": "a hydrogen-like model with r²SCAN's band mass", "above_valence_band_eV": 3.18, "below_conduction_band_eV": 0.02, "kind": "shallow donor"}]}}}, "agreement": "The functionals r²SCAN, HSE06 and DD-RSH-CAM agree that this defect can turn positive (a donor level), and that it is stable at a charge of +1 and 0. A level counts here however deep it is, and needn't dope the crystal. The one level that can be compared is (+1/0): r²SCAN, HSE06 and DD-RSH-CAM make it shallow by the same hydrogen-like model, and differ by under 1% of the gap. These results aren't independent: the hybrids start from r²SCAN's structures and spins, or from each other's, and try no other charge, and r²SCAN takes HSE06's band edges.", "formation_energy_from_the_elements_in_mid_gap": {"about": "The guest comes from its element at 0 K, and any atom that it replaces returns to its own, so no compound limits their chemical potentials. The Fermi level is in the middle of HSE06's gap, and each method has its own lowest charge there. The elements have r²SCAN's structures and magnetic orders in each method, but for weak moments and moves worth under 0.05 eV, and any change that r²SCAN found in a larger supercell is added in each. Unless it's noted otherwise, the r²SCAN and rev-vdW-DF2 values are VASP's, shifted by our DFT code's difference from it on single points in r²SCAN. The HSE06 value comes from the same code and supercells as its levels, with no dispersion forces. The rev-vdW-DF2 value comes from single points in VASP on r²SCAN's structures and spins, at each charge within 0.5 eV of the lowest in r²SCAN. HSE06's and rev-vdW-DF2's formation energies haven't been checked against measurements. The 4f electrons of Gd are held in the core, in the metal too, which may move all these values alike by some tenths of an eV.", "r²SCAN": {"program": "VASP, shifted towards our DFT code", "charge": 1, "energy_eV": -0.66}, "HSE06": {"program": "our DFT code", "charge": 1, "energy_eV": -0.7, "by_charge_with_fermi_level_at_valence_band_top_eV": {"+1": -1.95}}, "rev-vdW-DF2": {"program": "VASP, shifted towards our DFT code", "charge": 1, "energy_eV": -0.34}, "agreement": {"on_the_sign": "they agree", "spread_eV": 0.36, "spread_as_percent_of_the_mean_size": 64}}, "explaining_quantities": {"about": "These are for the first supercell, and the charges that came out stable, except those whose energy is only an estimate. Each functional relaxes from the last one's structure, and stops once it's predicted to gain under 8 meV more (16 in r²SCAN, after its first step), so distances may be a few hundredths of an Å off its own minimum, or still the last one's. One k-point can split bonds that should be equal, by as much as 6% for a soft centre in a narrow gap, and so a splitting of that size doesn't show a real distortion. A guest's move off its site may be false too. Orbitals are Kohn–Sham ones at the supercell's one k-point, which misses the band edges, and count from that functional's own valence-band top with no correction for the cell's charge, so they aren't transition levels. The nearest atoms needn't all be bonded.", "host_band_edges_on_r²SCAN's_structure_with_the_mean_potentials_aligned": {"r²SCAN": {"valence_band_top_eV": 0.0, "conduction_band_bottom_eV": 1.95}, "HSE06": {"valence_band_top_eV": -0.34, "conduction_band_bottom_eV": 2.16}}, "host_static_permittivity_in_r²SCAN_principal_values": [9.2, 9.2, 9.2], "r²SCAN": {"moments_and_shares": "within VASP's atomic spheres", "nearest_atoms_of_the_replaced_atom_Å": {"Se": [2.52, 2.52, 2.52, 2.52]}, "by_charge": {"+1": {"nearest_atoms_Å": {"Se": [2.71, 2.71, 2.71, 2.71]}, "guest_off_its_site_Å": 0.05, "largest_move_of_a_host_atom_Å": 0.2, "the_cell's_moment_μB": 0, "highest_filled_orbital": {"eV": -0.2, "percent_on_the_guest": 1}, "lowest_empty_orbital": {"eV": 2.71, "percent_on_the_guest": 1}}}}, "HSE06": {"moments_and_shares": "Hirshfeld's and Voronoi's, in our DFT code", "nearest_atoms_of_the_replaced_atom_Å": {"Se": [2.52, 2.52, 2.52, 2.52]}, "by_charge": {"+1": {"nearest_atoms_Å": {"Se": [2.7, 2.71, 2.71, 2.71]}, "guest_off_its_site_Å": 0.05, "largest_move_of_a_host_atom_Å": 0.2, "the_cell's_moment_μB": 0, "highest_filled_orbital": {"eV": -0.22, "percent_on_the_guest": 1}, "lowest_empty_orbital": {"eV": 3.27, "percent_on_the_guest": 1}}}}, "DD-RSH-CAM": {"moments_and_shares": "Hirshfeld's and Voronoi's, in our DFT code", "nearest_atoms_of_the_replaced_atom_Å": {"Se": [2.51, 2.51, 2.51, 2.51]}, "by_charge": {"+1": {"nearest_atoms_Å": {"Se": [2.7, 2.7, 2.7, 2.71]}, "guest_off_its_site_Å": 0.05, "largest_move_of_a_host_atom_Å": 0.21, "the_cell's_moment_μB": 0, "highest_filled_orbital": {"eV": -0.23, "percent_on_the_guest": 1}, "lowest_empty_orbital": {"eV": 3.96, "percent_on_the_guest": 2}}}}}, "structure": {"host": {"relaxed_in": "r²SCAN", "relaxed_by": "our DFT code", "cell": {"a": 11.404}, "sites": [["Mg", "4a", 0, 0, 0], ["Zn", "4b", 0.5, 0.5, 0.5], ["Zn", "24g", 0.0001, 0.25, 0.25], ["Se", "16e", 0.128, 0.128, 0.128], ["Se", "16e", 0.6251, 0.6251, 0.6251]], "starting_structure": "an ordered model of a disordered alloy, made by putting other elements into a structure from the Materials Project or the Crystallography Open Database and relaxing it with the learned potential PET-OMat"}, "defect_in_r²SCAN": {"supercell_vectors_Å": [[0.0, 11.404, 0.0], [-11.404, 0.0, 0.0], [0.0, 0.0, 11.404]], "the_16_nearest_atoms_from_the_guest_by_charge_Å": {"+1": [["Se", 1.54, 1.54, 1.6], ["Se", -1.6, 1.54, -1.54], ["Se", 1.54, -1.61, -1.54], ["Se", -1.57, -1.57, 1.57], ["Zn", 2.88, -0.01, -2.88], ["Zn", 0.0, 2.88, -2.88], ["Zn", 2.88, 2.88, 0.0], ["Zn", 2.88, -0.06, 2.94], ["Zn", -0.06, 2.87, 2.95], ["Zn", -2.94, -0.06, -2.88], ["Zn", -2.95, 2.88, 0.06], ["Zn", 2.88, -2.95, 0.06], ["Zn", -0.06, -2.95, -2.88], ["Zn", -2.92, -2.93, 0.0], ["Zn", 0.0, -2.93, 2.93], ["Zn", -2.93, 0.0, 2.93]]}}}, "notes": {"on all the methods": ["Charges from +1 to −1 were calculated, in a supercell of 64 atoms whose images lie 11.4 Å apart. There, at one mean-value k-point, away from Γ, VASP relaxed 16 defect structures with PBEsol, and then, with r²SCAN, the best at each charge that the defect held. A relaxation stops, often at its first step in the second functional, once it is predicted to gain under 4 meV more in the first or 8 meV in the second (16 after its first step), and that gain is counted. One that runs out of steps may have up to 50 meV left. The size correction (after Kumagai and Oba) uses a static permittivity of 9.2. Of the structures in PBEsol, 4 began from random distortions, at a charge of +1. Where PBEsol left other forms near the best there, the lowest few were relaxed in r²SCAN too. Last, two in PBEsol began from the best structure of a nearby charge. That stage found no clearly lower state that is counted.", "The 4f electrons of Gd are held in the core, so any band edge, level or trapping that they would bring is left out. At a charge of −1 the extra electrons spread widely from each of the search's usual starting structures that settled in PBEsol, whose conduction band lies too low. So three distorted starting structures were relaxed again at a k-point where that band lies 0.82 eV higher. The lowest structure that kept those electrons localised was relaxed in r²SCAN at the usual k-point, and kept them there too.", "Only the nearest neighbours are listed, so longer bonds may be left out.", "Every value leaves out spin–orbit coupling, which in r²SCAN narrows the host's gap by 0.12 eV (6%).", "The host was relaxed with its symmetry kept. On a coarser k-mesh that both codes took, VASP's gap with the supercell's PAW files differs from our DFT code's in HSE06 by −0.019 eV (−0.7%), and in DD-RSH-CAM by −0.023 eV (−0.7%).", "DD-RSH-CAM's share of exact exchange comes from the electronic permittivity in r²SCAN, and wasn't made self-consistent. Fitted to the screening in the random-phase approximation on r²SCAN's bands, its inverse range is 1.22 Å⁻¹.", "The search can still miss a lower structure. In 91 settled defects of a random sample, twelve further random starting structures at each charge that they held lowered the least energy at some Fermi level by over 0.1 eV in 11, in r²SCAN's first supercell. The median of those falls was 0.4 eV (17% of the gap), and the largest 1.9 eV. Counting unstable charges too, 27 of 424 states fell by over 0.1 eV. This record's values include no such further random structures.", "To scale any error here, 0.1 eV is 4% of this crystal's gap in HSE06. The tests and other runs of ours that the methods' notes cite mostly used earlier builds of the programs."], "on r²SCAN": ["Aligned by the mean electrostatic potential, HSE06's valence-band top lies 0.34 eV below r²SCAN's, and its conduction-band bottom 0.20 eV above r²SCAN's, whose gap is 1.95 eV with the supercell's settings. Unless it is said below, a deep level stays put while those edges move, so its depth changes by that edge's shift.", "With r²SCAN, VASP also relaxed the states that are stable or nearly so in a larger supercell, of 128 atoms whose images lie 16.1 Å apart, and corrected them likewise. That changed their energies by 0.00 eV at +1. The results include those changes, while the structures are the first cell's. Any other charge takes the change of the nearest one that was repeated. Counting from the valence-band top, the first cell alone gave (+1/0) shallow, about 0.023 eV from the conduction-band bottom by a hydrogen-like model.", "The level (+1/0) is shallow: no deeper state of its electron was found by a search that began in PBEsol, and a hydrogen-like model with a calculated band mass of 0.14 free-electron masses binds it by roughly 0.023 eV. No negative state was found to be stable in the gap (though the crossing (+1/−1) lies only 0.32 eV inside the conduction band).", "At a charge of +1, it has 4 Se at 2.71 Å, where Mg had 4 Se at 2.53 Å.", "At a charge of −1 it or the atoms near it can rearrange, but the best such structure that was found misses being stable by 0.66 eV where it comes nearest: it has 4 Se at 2.70 to 2.84 Å and 2 Zn at 2.90 to 3.27 Å, where Mg had 4 Se at 2.53 Å, and lies 0.3 Å off the site, and one Zn atom has moved 1.3 Å towards the defect's site.", "HSE06 often makes so wide a gap too narrow, by a few tenths of an eV or, in the widest, by over 2 eV, so levels may lie further from one edge or both than is given, and one just inside the true gap may be missed. The edges' error also passes into the formation energies of charged states, and of those with a shallow or localised carrier.", "The formation energies count from the elements at 0 K, and not from a real growth, since a compound that limits that is held out so that predictions can be checked on it. So they don't tell how readily the defect forms, and may be below zero."], "on HSE06": ["Our DFT code then relaxed the perfect cell and three of the defect's structures in HSE06, on the same lattice. The perfect cell's atoms hardly moved. The valence-band top and the gap of 2.50 eV are HSE06's by our DFT code for the crystal's own cell, whose atoms were relaxed likewise, but on a k-mesh and with its symmetry kept. That hardly changed the gap.", "At each structure's end our DFT code searched for a lower electronic state, with the net spin free. The atoms were held in that search, so it can miss a state that is lower only once they have moved. For the states that count it found none more than 0.03 eV lower.", "With r²SCAN, VASP also relaxed the states that are stable or nearly so in a larger supercell, of 128 atoms whose images lie 16.1 Å apart, and corrected them likewise. That changed their energies by 0.00 eV at +1. HSE06 wasn't run in that cell, and its energies at those charges are given the same changes. Any other charge takes the change of the nearest one that was repeated.", "As the Fermi level rises through the gap, the defect's charge goes from +1 to 0. (+1/0) is shallow: no deeper state of its electron was found, and a hydrogen-like model with a calculated band mass of 0.14 free-electron masses binds it by roughly 0.023 eV. No negative state was found to be stable in the gap (though the crossing (+1/−1) lies only 0.42 eV inside the conduction band).", "Counting from the valence-band top, the study from r²SCAN's energies, in the same gap, has (+1/0) shallow, about 0.023 eV from the conduction-band bottom by a hydrogen-like model.", "At a charge of +1, it has 4 Se at 2.71 Å, where Mg had 4 Se at 2.53 Å.", "In HSE06 some of the charge is in a band at a charge of 0, so that state is left out.", "The defect's own relaxation in HSE06 gained 0.00 eV at +1 and 0.02 eV at −1.", "These further numbers aren't settled. A state at a charge of 0 isn't counted, since some of the charge is in a band. If it is counted, then by HSE06's own states, at +1, 0 and −1, (+1/0) lies 0.55 eV inside the conduction band. The energy of so spread an electron depends on the cell. At its one k-point, the perfect crystal's lowest empty level lies 0.86 eV above the conduction-band bottom, and the electron gains up to 0.09 eV by exchange with itself.", "A shallow level's depth isn't the hybrid's own, since the model takes the mass and permittivity that the study in r²SCAN used. HSE06 often makes so wide a gap too narrow, by a few tenths of an eV or, in the widest, by over 2 eV, so levels may lie further from one edge or both than is given, and one just inside the true gap may be missed."], "on DD-RSH-CAM": ["Our DFT code then relaxed the perfect cell and three of the defect's structures in DD-RSH-CAM, on the same lattice. The perfect cell's atoms moved by up to 0.01 Å, which gained 0.02 eV, and the defect's structures were given the same moves beforehand. The valence-band top and the gap of 3.20 eV are DD-RSH-CAM's by our DFT code for the crystal's own cell, whose atoms were relaxed likewise, but on a k-mesh and with its symmetry kept. That hardly changed the gap. DD-RSH-CAM's share of exact exchange falls from 100% at short range to 16% at long range, which is the inverse of the crystal's electronic permittivity, and is half way between at 0.4 Å.", "At each structure's end our DFT code searched for a lower electronic state, with the net spin free. The atoms were held in that search, so it can miss a state that is lower only once they have moved. For the states that count it found none more than 0.03 eV lower.", "With r²SCAN, VASP also relaxed the states that are stable or nearly so in a larger supercell, of 128 atoms whose images lie 16.1 Å apart, and corrected them likewise. That changed their energies by 0.00 eV at +1. DD-RSH-CAM wasn't run in that cell, and its energies at those charges are given the same changes. Any other charge takes the change of the nearest one that was repeated.", "As the Fermi level rises through the gap, the defect's charge goes from +1 to 0. (+1/0) is shallow: no deeper state of its electron was found, and a hydrogen-like model with a calculated band mass of 0.14 free-electron masses binds it by roughly 0.023 eV. No negative state was found to be stable in the gap (though the crossing (+1/−1) lies only 0.16 eV inside the conduction band).", "Counting from the valence-band top, the study from r²SCAN's energies, in HSE06's gap of 2.5 eV, has (+1/0) shallow, about 0.023 eV from the conduction-band bottom by a hydrogen-like model.", "At a charge of +1, it has 4 Se at 2.71 Å, where Mg had 4 Se at 2.52 Å.", "At a charge of −1 it can rearrange, but the best such structure that was found misses being stable by 0.34 eV where it comes nearest: it has 4 Se at 2.70 to 2.84 Å and 2 Zn at 3.00 to 3.25 Å, where Mg had 4 Se at 2.52 Å, and lies 0.3 Å off the site, and one Zn atom has moved 1.1 Å towards the defect's site.", "In DD-RSH-CAM some of the charge is in a band at a charge of 0, so that state is left out.", "The defect's own relaxation in DD-RSH-CAM gained 0.01 eV at +1 and 0.06 eV at −1.", "These further numbers aren't settled. A state at a charge of 0 isn't counted, since some of the charge is in a band. If it is counted, then by DD-RSH-CAM's own states, at +1, 0 and −1, (+1/0) lies 0.36 eV inside the conduction band. The energy of so spread an electron depends on the cell. At its one k-point, the perfect crystal's lowest empty level lies 0.85 eV above the conduction-band bottom, and the electron gains up to 0.26 eV by exchange with itself.", "A shallow level's depth isn't the hybrid's own, since the model takes the mass and permittivity that the study in r²SCAN used."]}, "run_times": ["HSE06 single point, with a search for lower states, in our DFT code (64 atoms): 631 s on 8 vCPUs (Intel Xeon).", "HSE06 relaxation, with a search for lower states, in our DFT code, 4 runs (64 atoms): 576 to 915 s each on 8 vCPUs (AMD EPYC, Intel Xeon).", "HSE06 band edges of the host in our DFT code, 2 runs (16 atoms): 43 to 107 s each on 16 vCPUs (AMD EPYC, Intel Xeon).", "HSE06 relaxation of the host's own cell in our DFT code (16 atoms): 105 s on 8 vCPUs (Intel Xeon).", "DD-RSH-CAM single point, with a search for lower states, in our DFT code (64 atoms): 526 s on 8 vCPUs (AMD EPYC).", "DD-RSH-CAM relaxation, with a search for lower states, in our DFT code, 4 runs (64 atoms): 620 to 3,817 s each on 8 vCPUs (Intel Xeon).", "DD-RSH-CAM band edges of the host in our DFT code, 2 runs (16 atoms): 77 to 197 s each on 16 vCPUs (AMD EPYC, Intel Xeon).", "DD-RSH-CAM relaxation of the host's own cell in our DFT code (16 atoms): 224 s on 8 vCPUs (Intel Xeon).", "HSE06 single point of a reference in our DFT code, 2 runs (2 atoms): 19 to 46 s each on 8 vCPUs (AMD EPYC, Intel Xeon).", "r²SCAN single point, with a search for lower states, in our DFT code, 2 runs (64 atoms): 126 to 223 s each on 8 vCPUs (Intel Xeon).", "r²SCAN single point of a reference in our DFT code, 2 runs (2 atoms): 3 to 4 s each on 8 vCPUs (AMD EPYC)."]}